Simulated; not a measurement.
{"formula": "La2Co3PdAs4", "space_group": "P-4m2", "property": "electric field gradients and quadrupole couplings", "method": {"name": "r²SCAN", "program": "dft", "known_error": "In our tests on 74 crystals, none a known magnet or with a U, 83 quadrupole couplings lay typically 10% from the measured ones, but small ones can be far off, and in four salts with nearly degenerate d orbitals Fe's Mössbauer splittings were mostly 1.6 to 3 times too large."}, "notes": ["The gradients are for atoms at rest. Vzz is the tensor's principal value of largest size. A coupling is the size of eQVzz/h, for the isotope's tabulated quadrupole moment Q (Stone, IAEA, INDC(NDS)-0833, 2021). A site's number counts its element's sites in the structure's order.", "The gradients are those of the magnetic state, whose order, uneven filling of the orbitals or slight distortion can give a site a gradient or an asymmetry that the structure's symmetry forbids. Where it makes a site's atoms differ, the largest is given. An NQR line leaves out the hyperfine field of that order, which would split it.", "The remaining notes are on the crystal's structure and ground state.", "r²SCAN puts the magnetic metals Cr, Fe and Co too low in energy beside many of their compounds, so one that has been made can seem unstable, most of all where that element is among its competing phases.", "r²SCAN can give a metal moments that are too large, or that the real one lacks, and can choose the wrong order."], "caution": "Some of these results are doubtful; see the notes after them.", "structure": {"cell": {"a": 4.262, "c": 9.615}, "sites": [["La", "2g", 0, 0.5, 0.2578], ["Co", "1a", 0, 0, 0], ["Co", "2g", 0, 0.5, 0.6055], ["Pd", "1b", 0.5, 0.5, 0], ["As", "1c", 0.5, 0.5, 0.5], ["As", "1d", 0, 0, 0.5], ["As", "2g", 0, 0.5, 0.8531]], "relaxed_in": "r²SCAN", "starting_structure": "a calculated one from the Alexandria database"}, "values": {"sites": {"La": {"Vzz_1e21_V_per_m2": -0.52, "asymmetry": 0.43, "isotope": "139La", "quadrupole_coupling_size_MHz": 2.59, "highest_NQR_line_MHz": 0.545}, "Co1": {"Vzz_1e21_V_per_m2": -1.11, "asymmetry": 0.0, "isotope": "59Co", "quadrupole_coupling_size_MHz": 11.3, "highest_NQR_line_MHz": 2.41}, "Co2": {"Vzz_1e21_V_per_m2": -4.48, "asymmetry": 0.11, "isotope": "59Co", "quadrupole_coupling_size_MHz": 45.5, "highest_NQR_line_MHz": 9.75}, "Pd": {"Vzz_1e21_V_per_m2": null}, "As1": {"Vzz_1e21_V_per_m2": -8.81, "asymmetry": 0.0, "Vzz_axis": "along c", "isotope": "75As", "quadrupole_coupling_size_MHz": 66.2, "highest_NQR_line_MHz": 33.1}, "As2": {"Vzz_1e21_V_per_m2": -9.07, "asymmetry": 0.0, "Vzz_axis": "along c", "isotope": "75As", "quadrupole_coupling_size_MHz": 68.2, "highest_NQR_line_MHz": 34.1}, "As3": {"Vzz_1e21_V_per_m2": 0.47, "asymmetry": 0.64, "Vzz_axis": "along c (towards a neighbouring Co)", "isotope": "75As", "quadrupole_coupling_size_MHz": 3.52, "highest_NQR_line_MHz": 1.88}}}, "ground_state": {"method": "r²SCAN", "program": "dft", "energy_above_hull_meV_per_atom": 40, "magnetic_order": "antiferromagnetic", "kind_of_order_is_decided_in_this_method": false}, "notes_on_the_results": {"notes": ["In 10²¹ V/m², Vzz comes out as −0.94 (asymmetry 0.00) at Pd. That isn't given as a value, since it's what is left of large parts that cancel, on which our codes have disagreed.", "At As3, a coarser mesh of k-points changes the gradient by 7%.", "By Löwdin's projections, As1's p orbital along the axis of Vzz holds 1.31 electrons, and the two across it 1.16 each on average; As2's p orbital along the axis of Vzz holds 1.31 electrons, and the two across it 1.16 each on average; As3's p orbital along the axis of Vzz holds 1.27 electrons, and the two across it 1.28 each on average. These counts move charge from anions to cations, so they compare only between sites with like neighbours, and to about 0.03 electron. In our tests an imbalance of under 0.2 electron followed the gradient poorly.", "At La, Co1 and Co2, a coarser mesh of k-points may change the gradient by up to a quarter, or by 0.04 × 10²¹ V/m² where it is small.", "The remaining notes are on the crystal's structure and ground state.", "The magnetic order is undecided, since the lowest states are too close to rank with confidence."]}, "run_times": {"this_property": ["r²SCAN single point with electric field gradients, 2 runs (20 atoms, spin-polarised): 2.1 min (256 k-points) and 2.8 min (576 k-points) on 16 vCPUs (AMD EPYC).", "r²SCAN single point (20 atoms, 256 k-points, spin-polarised): 2.7 min on 16 vCPUs (AMD EPYC).", "Together these used 2.0 vCPU-hours."]}}